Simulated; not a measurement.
{"formula": "K2SrCeSe4", "space_group": "P2/m", "property": "effective masses", "method": {"name": "r²SCAN+rVV10 without spin–orbit coupling or phonons, as the bare bands' conductivity masses, averaged over each edge's carriers at 300 K", "program": "The DFT code and BoltzTraP2 26.3.1"}, "notes": ["A carrier's mass is the harmonic mean over directions.", "The distance to the next band is the least at one k-point, among the states within 0.1 eV of the edge.", "Values are capped at 50 mₑ. A heavier mass is only rough, and the interpolation's noise can make it far too light.", "Coordinates of k are in the reciprocal axes of the conventional cell.", "The remaining notes are on the crystal's structure and ground state.", "r²SCAN leaves the 4f electron of trivalent Ce at the Fermi level, which can make an insulator a metal. A partly filled 4f shell has several states in r²SCAN, and a calculation can end in one that is up to 0.1 eV per atom above the lowest."], "caution": "Some of these results are doubtful; see the notes after them.", "structure": {"cell": {"a": 7.556, "b": 4.368, "c": 7.915, "beta": 108.34}, "sites": [["K", "1a", 0, 0, 0], ["K", "1e", 0.5, 0.5, 0], ["Sr", "1f", 0, 0.5, 0.5], ["Ce", "1g", 0.5, 0, 0.5], ["Se", "2m", 0.2623, 0, 0.7138], ["Se", "2n", 0.281, 0.5, 0.2903]], "relaxed_in": "r²SCAN+rVV10", "starting_structure": "a calculated one from the Alexandria database"}, "values": {"electron_mass_mₑ": 28, "electron_masses_by_direction_mₑ": {"along b": 9.4, "at 5° from [101]": "over 50", "at 3° from [10−1]": "over 50"}, "electron_density_of_states_mass_mₑ": 29, "effective_density_of_conduction_states_at_300_K_per_cm3": 4e+21, "conduction_bottom_at": "zone-boundary point k = (0, 0.5, 0.5)", "distance_to_the_next_conduction_band_eV": 0.0, "hole_mass_mₑ": 1.3, "hole_masses_by_direction_mₑ": {"at 10° from the normal to the bc plane": 0.83, "along b": 1.3, "at 10° from c": 3.2}, "hole_density_of_states_mass_mₑ": 1.6, "effective_density_of_valence_states_at_300_K_per_cm3": 5e+19, "valence_top_at": "zone-boundary point k = (0.5, 0, −0.5)", "distance_to_the_next_valence_band_eV": 0.06}, "ground_state": {"method": "r²SCAN+rVV10", "program": "dft", "energy_above_hull_meV_per_atom": 13, "magnetic_order": "none"}, "notes_on_the_results": {"notes": ["Electrons, whose edge lies at the zone-boundary point k = (0, 0.5, 0.5): 9.40 mₑ along b, 750 at 5° from [101] and 3000 at 3° from [10−1], with a harmonic mean of 27.8. Their density-of-states mass, with all bands and valleys, is 29.4 mₑ. At the edge's own wavevector, the next band lies 0.04 eV higher. Among the states within 0.1 eV of the edge, that vertical distance falls to zero.", "HSE06 puts the conduction bottom at zone-boundary point k = (0.5, 0.5, 0), so the electrons' masses may differ from these.", "The gap of these bands, 0.90 eV, is well under HSE06's with spin–orbit coupling, 1.58, so their edges may be other states than the real ones, or have other shapes.", "The conduction band may be cerium's 4f, which r²SCAN misplaces.", "The interpolation failed our checks on a uniform k-mesh of 240 points, so these masses are from one of 560, with any finer points near the band edges.", "The remaining notes are on the crystal's structure and ground state.", "At its size, the gap in r²SCAN+rVV10 is typically 20 to 40% too narrow, by our tests, and can be under half the real one.", "Its Ce comes out tetravalent, with no moment, which is doubtful in a compound without N, O, F or Cl: in our tests Ce was trivalent in all 30 such compounds that had a gap and a measured structure, though most of their formulas ask for that. So the real crystal, if it exists, may have moments on Ce, and then a narrower gap or none, whatever the method's usual error."], "on_the_method": {"known_error": "We have no test on bands as narrow as its electrons', whose masses depend strongly on the functional, and whose real carriers often hop as small polarons."}}, "run_times": {"this_property": ["r²SCAN+rVV10 single point with band energies, 11 runs (8 atoms, 100 k-points): from 12 s (bands at 72 k-points) to 38 s (bands at 790 k-points) on 16 vCPUs, summing to 3.8 min.", "r²SCAN+rVV10 single point with band energies (8 atoms, 100 k-points, bands at 1 k-point): 17 s on 4 vCPUs (Intel Xeon).", "BoltzTraP2, band interpolation and Boltzmann transport (8 atoms, 11 bands, 581 irreducible k-points): 10 s on 4 vCPUs (AMD EPYC).", "BoltzTraP2, band interpolation and Boltzmann transport (8 atoms, 11 bands, 1,847 irreducible k-points): 2.6 min on 32 vCPUs (AMD EPYC).", "Together these used 2.4 vCPU-hours."]}}